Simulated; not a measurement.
{"formula": "Sr3GeO", "space_group": "Pnma", "property": "point defect", "of": {"defect": "F on O's site"}, "method": {"name": "DD-RSH-CAM supercell at one k-point, with the atoms held where r²SCAN+rVV10 left them after a search in PBEsol, and corrected for its size", "program": "VASP 6.6.1, with our DFT code for the band gap and the permittivities, and pydefect 0.10.1 for the correction", "known_error": "Seventeen donors' levels were 0.19 eV from measured ones on average, but the six deeper than 0.1 eV were 0.4 off and the worst 1.7."}, "notes": ["Charges from +1 to −1 were calculated, in a supercell of 60 atoms whose images lie 10.1 Å apart. There, at one mean-value k-point, away from Γ, VASP relaxed seven defect structures with PBEsol, and then, with r²SCAN+rVV10, the best at each charge that the defect held. A relaxation stops, often at its first step in the second functional, once it is predicted to gain under 4 meV more in the first or 8 meV in the second, and that gain is counted. One that runs out of steps may have up to 50 meV left. The size correction (after Kumagai and Oba) uses a static permittivity of 25 to 28 by axis.", "Only the nearest neighbours are listed, so longer bonds may be left out."], "caution": "Some of these results are doubtful; see the notes after them.", "structure": {"cell": {"a": 7.109, "b": 10.06, "c": 7.109}, "sites": [["Sr", "4c", 0.0073, 0.25, 0.0575], ["Sr", "8d", 0.2234, 0.0298, 0.7231], ["Ge", "4c", 0.4804, 0.25, -0.0045], ["O", "4a", 0, 0, 0]], "relaxed_in": "r²SCAN+rVV10", "starting_structure": "a measured one from the Crystallography Open Database"}, "values": {"host_band_gap_eV": 0.66, "stable_charges": [1, 0], "transition_levels": [{"charges": "+1/0", "above_valence_band_eV": 0.66, "below_conduction_band_eV": 0.0, "kind": "shallow donor"}]}, "ground_state": {"method": "r²SCAN+rVV10", "program": "our DFT code", "energy_above_hull_meV_per_atom": 0, "magnetic_order": "none"}, "notes_on_the_results": {"notes": ["VASP then ran DD-RSH-CAM on two of the defect's structures and on the perfect cell, with the atoms held. Those are the states that were stable in r²SCAN or might become so, and the hybrid hasn't tested any other charge. The valence-band top is the perfect cell's highest level, moved by r²SCAN's step from its k-point to the true top, and the gap of 0.7 eV is DD-RSH-CAM's by our DFT code. DD-RSH-CAM's share of exact exchange falls from 100% at short range to 9% at long range, which is the inverse of the crystal's electronic permittivity, and is half way between at 0.4 Å.", "As the Fermi level rises through the gap, the defect's charge goes from +1 to 0. (+1/0) is shallow: no deeper state of its electron was found, and a hydrogen-like model with a calculated band mass of 0.23 free-electron masses binds it by under 0.01 eV. No negative state was found to be stable in the gap.", "Counting from the valence-band top, the study from r²SCAN+rVV10's energies, in HSE06's gap of 0.7 eV, has (+1/0) shallow, under 0.01 eV from the conduction-band bottom by a hydrogen-like model.", "At a charge of +1, it has 6 Sr at 2.64 Å, where O had 6 Sr at 2.55 Å.", "In DD-RSH-CAM some of the charge is in a band at a charge of 0, so that state is left out.", "At a charge of −1 the extra electrons spread widely from each of the search's usual starting structures that settled in PBEsol, whose conduction band lies too low. So three distorted starting structures were relaxed again at a k-point where that band lies 0.41 eV higher. None gave a settled structure with those electrons localised in the gap. A DX centre isn't ruled out.", "These further numbers aren't settled. A state at a charge of 0 isn't counted, since some of the charge is in a band. If it is counted, then by DD-RSH-CAM's own states, at +1 and 0, (+1/0) lies 0.17 eV inside the conduction band. The energy of so spread an electron depends on the cell. At its one k-point, the perfect crystal's lowest empty level lies 0.40 eV above the conduction-band bottom, and the electron gains up to 0.14 eV by exchange with itself.", "A shallow level's depth isn't the hybrid's own, since the model takes its mass and permittivity from the study in r²SCAN. In our tests on nine oxides of Zn, Cd or main-group metals, DD-RSH-CAM's gap was always wider than the measured one, by 0.7 eV on average. So this gap may be too wide, and levels may lie nearer one edge or both than is given.", "The remaining notes are on the crystal's structure and ground state.", "At its size, the gap in r²SCAN+rVV10 is typically 20 to 40% too narrow, by our tests, and can be under half the real one."]}, "run_times": {"this_property": ["Our DFT code, r²SCAN DFPT permittivity and Born charges with their ground state (20 atoms, 72 k-points, 576-point k-mesh for the density and further k-points of its own for the field's response): 2.1 min on 32 vCPUs (AMD EPYC).", "Our DFT code, r²SCAN DFPT permittivity and Born charges with their ground state (20 atoms, 294 k-points, further k-points of its own for the field's response): 8.3 min on 16 vCPUs (AMD EPYC).", "Our DFT code, RPA@r²SCAN dielectric matrix at one q-point with its ground state (20 atoms, 2 k-points, 2,121 empty bands, 100 eV screening cutoff): 1.9 min on 16 vCPUs (AMD EPYC).", "Our DFT code, DD-RSH-CAM single point (20 atoms, 32 k-points): 2.1 min on 32 vCPUs (AMD EPYC).", "Our DFT code, r²SCAN single point, 2 runs (20 atoms): 15 s (24 k-points) and 24 s (72 k-points) on 4 vCPUs (AMD EPYC).", "Our DFT code, r²SCAN single point with band energies (20 atoms, 54 k-points, bands at 74 k-points): 22 s on 16 vCPUs (AMD EPYC).", "Our DFT code, r²SCAN single point with band energies, 2 runs (20 atoms): 18 s (32 k-points, bands at 4 k-points) and 21 s (54 k-points, bands at 5 k-points) on 4 vCPUs (AMD EPYC).", "Our DFT code, HSE06 single point (20 atoms, 32 k-points): 92 s on 32 vCPUs (AMD EPYC).", "Our DFT code, r²SCAN DFPT Γ-point phonons, permittivity and Born charges with their ground state (20 atoms, 72 k-points): 42 min on 16 vCPUs (AMD EPYC).", "pydefect, finite-size charge corrections, 7 runs: 2 to 3 s each on 4 vCPUs (AMD EPYC), summing to 15 s.", "Its runs, timed or not, include those on the perfect crystal, and the semilocal search for the defect's structures."]}}